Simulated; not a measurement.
{"formula": "Ba4Ni3C5", "space_group": "C2/m", "property": "optical response and colour of a metal", "method": {"name": "r²SCAN", "program": "dft", "known_error": "In our tests on 21 metals, its reflectance near 633 nm missed the measured one by 4 percentage points in the median, but by 19 to 28 in copper, TiN and AuAl₂, and in an earlier test by 38 in VN."}, "notes": ["The spectrum is that of independent particles, without local fields or spin–orbit coupling. The free electrons' damping isn't calculated, but taken as 0.1 eV. The transitions between bands are smeared by 0.1 eV, and their lifetimes, which would smooth peaks and dips, are left out.", "A reflectance is a flat surface's at normal incidence, and the colour is that of its mirror reflection in daylight. They and ε are means over polarisations. The film is free-standing and has that mean ε, and the sunlight is AM1.5G. The sphere is far smaller than the wavelength, and a value for a range is a mean over photon energy.", "The lowest plasmon is taken as the first energy at which ε₁ rises through zero with an ε₂ under 2, or under 5 if that zero is sharp."], "values": {"unscreened_plasma_energy_of_free_electrons_eV": 1.36, "least_unscreened_plasma_energy_over_polarisations_eV": 0.7, "polarisation_of_plasmon_and_onset": "in the direction in which the crystal conducts best", "lowest_plasmon_eV": null, "interband_onset_eV": null, "reflectance_percent": {"450 nm": 32, "550 nm": 34, "633 nm": 35, "650 nm": 35}, "permittivity_at_633_nm": {"ε1": 4.6, "ε2": 9.8}, "interband_ε2": {"0.5 eV": 20, "0.75 eV": 20, "1 eV": 12, "1.25 eV": 8.2, "1.5 eV": 8.8, "2 eV": 9.8, "3 eV": 6.1, "5 eV": 3.6}, "colour_CIELAB": {"L*": 65, "a*": 0, "b*": 3, "C*": 3}, "sunlight_absorbed_by_an_opaque_piece_percent": 64, "daylight_through_a_10_nm_film_percent": 45, "width_of_hyperbolic_range_eV": 0.0, "absorption_of_a_small_sphere_in_water_um2_per_um3": {"400 to 700 nm": 20, "700 to 1350 nm": 8.4}, "mean_interband_ε2_from_800_to_2500_nm": 13}, "structure": {"cell": {"a": 11.74, "b": 4.018, "c": 10.65, "beta": 106.72}, "sites": [["Ba", "4i", 0.0972, 0, 0.3944], ["Ba", "4i", 0.2499, 0, 0.8458], ["Ni", "2a", 0, 0, 0], ["Ni", "4i", 0.4651, 0, 0.1544], ["C", "2b", 0, 0.5, 0], ["C", "4i", 0.3476, 0, 0.3801], ["C", "4i", 0.408, 0, 0.296]], "relaxed_in": "r²SCAN", "starting_structure": "a calculated one, made by putting other elements into a structure from the Materials Project or the Crystallography Open Database and relaxing it with the learned potential PET-OMat"}, "ground_state": {"method": "r²SCAN", "program": "dft", "energy_above_hull_meV_per_atom": 37, "magnetic_order": "none"}, "notes_on_the_results": {"notes": ["The free electrons' plasma energy is 1.36 eV (1.8 along b, 1.3 at 6° from c and 0.7 nearly perpendicular to the bc plane). The plasmon is given for light polarised in the direction in which the crystal conducts best. That polarisation's ε₁ first rises through zero at 0.45 eV, but with an ε₂ of 21 that is too damped to count as a plasmon. That polarisation has no plasmon up to 21 eV.", "Up to 8 eV, the mean ε₂ of the transitions between bands has a local peak of 4.5 at 5.4 eV. For light polarised in the direction in which the crystal conducts best, the ε₂ of the transitions between bands is already over 1 at 0.3 eV, the lowest energy that is looked at, so no onset is given.", "At 633 nm, by axis, ε is 2.1 + 5.1i along b, 2.9 + 16i at 5° from c and 8.7 + 7.7i nearly perpendicular to the bc plane. Depending on the polarisation, the reflectance runs from 25 to 49%, a contrast of 24 points.", "The absorption of a small sphere of it in water has no strong, clear peak between 0.5 and 5 eV, but rises to 41 μm² per μm³ by 5 eV. The sphere's plasmon needs ε₁ near −3.5 and a small ε₂.", "From 2.09 eV to 3.79 eV, ε₁ is negative for one polarisation and positive for another, and that is the widest of several such stretches. But to count as hyperbolic it has to be larger in size than ε₂ in both, and no such range is 0.05 eV wide. Within that stretch it comes nearest at 3.08 eV, where ε is −2.0 + 7.5i at 32° from a and 2.3 + 3.9i along b."]}, "run_times": {"this_property": ["r²SCAN single point with independent-particle optics (12 atoms, 288 k-points, 144-point k-mesh for the optics, 163 bands, k·p interpolation between the k-points): 46 s on 16 vCPUs (AMD EPYC)."]}}